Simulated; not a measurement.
{"formula": "LiScP2O7", "space_group": "P2_1", "property": "elastic stiffness", "method": {"name": "r²SCAN, from the stresses under strains of about 1% with the atoms relaxed, at 0 K", "program": "dft", "known_error": "In our tests of r²SCAN on semiconductors and insulators without moments, the bulk modulus was typically 6% from the measured one (167 crystals), and the shear modulus 4%, mostly too high (57)."}, "notes": ["The constants are the independent ones, in Voigt's notation, with x along a and y in the plane of a and b.", "The first three moduli are a polycrystal's, as Hill's means of Reuss's and Voigt's bounds, and they give the sound speeds and the Debye temperature. The hydrostatic bulk modulus is a single crystal's, in the limit of zero pressure. The minimum conductivity is Cahill's estimate of what vibrations alone would carry in the same solid fully disordered, at high temperature, and isn't the crystal's.", "An elastically stable crystal can still have unstable vibrations.", "The remaining notes are on the crystal's structure and ground state.", "The gap in r²SCAN is typically 20 to 30% too narrow, by our tests."], "structure": {"cell": {"a": 4.942, "b": 8.392, "c": 7.066, "beta": 109.56}, "sites": [["Li", "2a", 0.1831, 0, 0.1604], ["Sc", "2a", 0.2142, 0.3543, 0.2321], ["P", "2a", 0.2086, 0.0684, 0.5782], ["P", "2a", 0.4044, 0.676, 0.0325], ["O", "2a", 0.0523, 0.5301, 0.3657], ["O", "2a", 0.1377, 0.1522, 0.3765], ["O", "2a", 0.2025, 0.8185, 0.992], ["O", "2a", 0.2419, 0.5192, 0.0145], ["O", "2a", 0.3988, 0.1974, 0.7364], ["O", "2a", 0.3914, 0.9221, 0.5838], ["O", "2a", 0.3966, 0.1762, 0.0912]], "relaxed_in": "r²SCAN", "starting_structure": "a measured one from the Crystallography Open Database"}, "values": {"bulk_modulus_GPa": 58.5, "shear_modulus_GPa": 42.6, "young_modulus_GPa": 103, "poisson_ratio": 0.21, "elastically_stable": true, "elastic_constants_GPa": {"C11": 120, "C12": 35.3, "C13": 44.3, "C22": 115, "C23": 47.6, "C33": 113, "C44": 55.6, "C55": 36.8, "C66": 62.6, "C15": -26.7, "C25": -25.0, "C35": -22.9, "C46": -11.7}, "density_g_per_cm3": 2.72, "hydrostatic_bulk_modulus_GPa": 50.0, "bulk_modulus_bounds_GPa": [50.0, 67.0], "shear_modulus_bounds_GPa": [39.3, 45.8], "universal_anisotropy_index": 1.2, "bulk_over_shear_modulus": 1.37, "young_moduli_along_x_y_z_GPa": [92.5, 86.8, 83.5], "linear_compressibilities_along_x_y_z_per_TPa": [7.1, 7.06, 5.83], "longitudinal_sound_speed_km_per_s": 6.51, "transverse_sound_speed_km_per_s": 3.96, "mean_sound_speed_km_per_s": 4.37, "debye_temperature_K": 560, "minimum_lattice_thermal_conductivity_W_per_m_K": 1.5}, "ground_state": {"method": "r²SCAN", "program": "dft", "energy_above_hull_meV_per_atom": 0, "magnetic_order": "none"}, "run_times": {"this_property": ["r²SCAN relaxation in a fixed cell for the elastic constants, 9 runs (22 atoms, 72 k-points): from 23 s (5 steps) to 43 s (7 steps) on 16 vCPUs (AMD EPYC), summing to 5.0 min."]}}